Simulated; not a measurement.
{"material": "amorphous Hf₂Sc₂O₇ on GaN", "family": "amorphous insulators on GaN and silicon carbide", "design": {"channel": "GaN", "host": "Hf", "guest": "Sc", "share": 0.5, "nitrogen": 0}, "what": "one periodic stack of partly crystallised Hf₂Sc₂O₇ and GaN(0001), with two interfaces", "formula": "Ga120Hf20Sc20H18N120O79", "method": "Quenched from the melt with the learned potential PET-MAD, and partly relaxed in r²SCAN with the channel's inner planes held. The barriers use this stack's line-up, HSE06 edges for the channel, and dielectric-dependent PBE0 edges for the vibrating glass. The channel is two mirrored halves, whose backs are capped with hydrogen and face each other across a gap.", "check_against_measurements": {"summary": "Barriers for holes were compared with 18 photoemission values from three groups, mostly of simple oxides on GaN. A change of insulator within one group's values was 0.63 eV off, against 1.03 eV for predicting no change, but among the metal oxides alone it was hardly better than predicting no change. Barriers for electrons failed the same check (1.6 eV off, no better than no change), and oxynitrides, the interface's own dipole and the other properties are unchecked.", "properties": {"barrier for holes": {"bar": "missed, with an error in a change of 0.63 eV, where 0.5 was allowed and predicting no change gives 1.03", "least_change_taken_as_resolved": "0.65 eV"}}, "failed": {"barrier for electrons": "an error in a change of 1.63 eV, against a bar of 0.50 and 1.60 for predicting no change"}}, "known_limit": "Against 12 measured cases on GaN and SiC, ten of this method's conduction edges were within about 0.8 eV, as often high as low. MgO's was about 3 eV too low, and that of an oxide of Al and Ti 1.5 eV too high. So a change in the barrier for electrons between insulators was no better than predicting none.", "caveats": ["By our own rule, a cell is partly crystallised if its cations' strongest Bragg peak is over half a perfect crystal's. Glassy ones have 0.15 to 0.4 of it, and some lie between.", "The hybrid's gaps of these glasses can miss those of real films by about 2 eV either way. Silica's is 9.9 eV against a measured 8.9 (Afanas'ev and Stesmans, 2000), and MgO's barriers on GaN are 2.3 eV for holes and 0.1 for electrons, against a measured 1.2 and 2.8 (Supardan and colleagues, 2019)."], "against_photoemission": "This very pair wasn't compared. In the check's HfO₂ on GaN, the barrier for holes is 0.31 eV above the median of 2 series of measurements (whose values span 1.3 eV). This design may miss by another amount.", "quench_ps": 13.8, "partly_crystallised": true, "strongest_bragg_peak_of_the_cations": 0.527, "barriers_ev": {"electrons": 1.764, "holes": 1.159}, "r2scan_gap_at_one_k_point_ev": 2.241, "largest_force_left_ev_angstrom": 0.34, "structure_from_learned_potential": {"lattice_angstrom": [[9.567, 5.524, 0.0], [-9.567, 5.524, 0.0], [0.0, 0.0, 44.416]], "sites_fractional": [["Ga", 0.0011, 0.5005, 0.6343], ["Ga", 0.165, 0.8322, 0.6317], ["Ga", 0.9955, 0.9972, 0.6304], ["Ga", 0.1689, 0.3345, 0.628], ["Ga", 0.33, 0.6634, 0.6329], ["Ga", 0.3327, 0.1645, 0.6296], ["Ga", 0.4995, 0.4997, 0.6324], ["Ga", 0.6629, 0.8308, 0.6315], ["Ga", 0.4991, 0.9987, 0.6314], ["Ga", 0.6666, 0.3304, 0.6328], ["Ga", 0.8321, 0.6625, 0.6337], ["Ga", 0.8338, 0.166, 0.6317], ["N", 0.1661, 0.6658, 0.6179], ["N", 0.3315, 0.9969, 0.6165], ["N", 0.1637, 0.1628, 0.6162], ["N", 0.3372, 0.5025, 0.6164], ["N", 0.4963, 0.8303, 0.6178], ["N", 0.5009, 0.3335, 0.6179], ["N", 0.6679, 0.6652, 0.6178], ["N", 0.8296, 0.9969, 0.6169], ["N", 0.6654, 0.1659, 0.617], ["N", 0.8336, 0.4973, 0.6185], ["N", 0.9964, 0.8299, 0.618], ["N", 0.0002, 0.3352, 0.6174], ["Ga", 0.1666, 0.6661, 0.5738], ["Ga", 0.3331, 0.9991, 0.573], ["Ga", 0.1661, 0.1657, 0.5725], ["Ga", 0.3349, 0.5014, 0.5729], ["Ga", 0.4992, 0.8327, 0.5736], ["Ga", 0.5009, 0.334, 0.5735], ["Ga", 0.6673, 0.6664, 0.5738], ["Ga", 0.8325, 0.9996, 0.5731], ["Ga", 0.6664, 0.1669, 0.5734], ["Ga", 0.8337, 0.4997, 0.5741], ["Ga", 0.9993, 0.8323, 0.5736], ["Ga", 0.9993, 0.3341, 0.5734], ["N", 0.0, 0.5, 0.5588], ["N", 0.1667, 0.8333, 0.5588], ["N", 0.0, 0.0, 0.5588], ["N", 0.1667, 0.3333, 0.5588], ["N", 0.3333, 0.6667, 0.5588], ["N", 0.3333, 0.1667, 0.5588], ["N", 0.5, 0.5, 0.5588], ["N", 0.6667, 0.8333, 0.5588], ["N", 0.5, 0.0, 0.5588], ["N", 0.6667, 0.3333, 0.5588], ["N", 0.8333, 0.6667, 0.5588], ["N", 0.8333, 0.1667, 0.5588], ["Ga", 0.0, 0.5, 0.5148], ["Ga", 0.1667, 0.8333, 0.5148], ["Ga", 0.0, 0.0, 0.5148], ["Ga", 0.1667, 0.3333, 0.5148], ["Ga", 0.3333, 0.6667, 0.5148], ["Ga", 0.3333, 0.1667, 0.5148], ["Ga", 0.5, 0.5, 0.5148], ["Ga", 0.6667, 0.8333, 0.5148], ["Ga", 0.5, 0.0, 0.5148], ["Ga", 0.6667, 0.3333, 0.5148], ["Ga", 0.8333, 0.6667, 0.5148], ["Ga", 0.8333, 0.1667, 0.5148], ["N", 0.1667, 0.6667, 0.5003], ["N", 0.3333, 1.0, 0.5003], ["N", 0.1667, 0.1667, 0.5003], ["N", 0.3333, 0.5, 0.5003], ["N", 0.5, 0.8333, 0.5003], ["N", 0.5, 0.3333, 0.5003], ["N", 0.6667, 0.6667, 0.5003], ["N", 0.8333, 1.0, 0.5003], ["N", 0.6667, 0.1667, 0.5003], ["N", 0.8333, 0.5, 0.5003], ["N", 0.0, 0.8333, 0.5003], ["N", 1.0, 0.3333, 0.5003], ["Ga", 0.1667, 0.6667, 0.4563], ["Ga", 0.3333, 1.0, 0.4563], ["Ga", 0.1667, 0.1667, 0.4563], ["Ga", 0.3333, 0.5, 0.4563], ["Ga", 0.5, 0.8333, 0.4563], ["Ga", 0.5, 0.3333, 0.4563], ["Ga", 0.6667, 0.6667, 0.4563], ["Ga", 0.8333, 1.0, 0.4563], ["Ga", 0.6667, 0.1667, 0.4563], ["Ga", 0.8333, 0.5, 0.4563], ["Ga", 0.0, 0.8333, 0.4563], ["Ga", 1.0, 0.3333, 0.4563], ["N", 0.0, 0.5, 0.4419], ["N", 0.1667, 0.8333, 0.4419], ["N", 0.0, 0.0, 0.4419], ["N", 0.1667, 0.3333, 0.4419], ["N", 0.3333, 0.6667, 0.4419], ["N", 0.3333, 0.1667, 0.4419], ["N", 0.5, 0.5, 0.4419], ["N", 0.6667, 0.8333, 0.4419], ["N", 0.5, 0.0, 0.4419], ["N", 0.6667, 0.3333, 0.4419], ["N", 0.8333, 0.6667, 0.4419], ["N", 0.8333, 0.1667, 0.4419], ["Ga", 0.0, 0.5, 0.3978], ["Ga", 0.1667, 0.8333, 0.3978], ["Ga", 0.0, 0.0, 0.3978], ["Ga", 0.1667, 0.3333, 0.3978], ["Ga", 0.3333, 0.6667, 0.3978], ["Ga", 0.3333, 0.1667, 0.3978], ["Ga", 0.5, 0.5, 0.3978], ["Ga", 0.6667, 0.8333, 0.3978], ["Ga", 0.5, 0.0, 0.3978], ["Ga", 0.6667, 0.3333, 0.3978], ["Ga", 0.8333, 0.6667, 0.3978], ["Ga", 0.8333, 0.1667, 0.3978], ["N", 0.1667, 0.6667, 0.3834], ["N", 0.3333, 1.0, 0.3834], ["N", 0.1667, 0.1667, 0.3834], ["N", 0.3333, 0.5, 0.3834], ["N", 0.5, 0.8333, 0.3834], ["N", 0.5, 0.3333, 0.3834], ["N", 0.6667, 0.6667, 0.3834], ["N", 0.8333, 1.0, 0.3834], ["N", 0.6667, 0.1667, 0.3834], ["N", 0.8333, 0.5, 0.3834], ["N", 0.0, 0.8333, 0.3834], ["N", 1.0, 0.3333, 0.3834], ["H", 0.3333, 1.0, 0.3604], ["H", 0.1667, 0.1667, 0.3604], ["H", 0.3333, 0.5, 0.3604], ["H", 0.5, 0.8333, 0.3604], ["H", 0.6667, 0.6667, 0.3604], ["H", 0.6667, 0.1667, 0.3604], ["H", 0.8333, 0.5, 0.3604], ["H", 0.0, 0.8333, 0.3604], ["H", 1.0, 0.3333, 0.3604], ["Ga", 0.0058, 0.5007, 0.9998], ["Ga", 0.171, 0.8369, 0.9996], ["Ga", 0.9974, 0.994, 0.0017], ["Ga", 0.169, 0.3303, 0.0081], ["Ga", 0.3428, 0.6661, 0.9993], ["Ga", 0.334, 0.1636, 0.9984], ["Ga", 0.5059, 0.4973, 0.9989], ["Ga", 0.6688, 0.8335, 0.0], ["Ga", 0.5009, 0.9965, 0.0007], ["Ga", 0.6753, 0.3272, 0.9989], ["Ga", 0.8338, 0.6614, 0.9993], ["Ga", 0.8362, 0.1635, 0.001], ["N", 0.1739, 0.6681, 0.0129], ["N", 0.3346, 0.0006, 0.0149], ["N", 0.166, 0.162, 0.0153], ["N", 0.3382, 0.4952, 0.0148], ["N", 0.5036, 0.8319, 0.0155], ["N", 0.505, 0.3289, 0.0125], ["N", 0.6693, 0.6655, 0.0141], ["N", 0.8344, 0.9983, 0.0155], ["N", 0.6701, 0.1628, 0.0147], ["N", 0.8373, 0.4963, 0.0146], ["N", 0.9999, 0.8282, 0.0146], ["N", 0.0028, 0.3333, 0.015], ["Ga", 0.1681, 0.6674, 0.0576], ["Ga", 0.3334, 0.0, 0.0583], ["Ga", 0.1669, 0.1644, 0.0595], ["Ga", 0.3361, 0.5016, 0.0592], ["Ga", 0.5009, 0.8336, 0.0586], ["Ga", 0.5008, 0.3325, 0.0574], ["Ga", 0.6675, 0.667, 0.058], ["Ga", 0.8329, 0.9994, 0.0589], ["Ga", 0.6666, 0.1663, 0.0584], ["Ga", 0.8334, 0.4995, 0.0582], ["Ga", 0.9998, 0.8318, 0.0584], ["Ga", 0.9987, 0.3335, 0.0595], ["N", 0.0, 0.5, 0.0729], ["N", 0.1667, 0.8333, 0.0729], ["N", 0.0, 0.0, 0.0729], ["N", 0.1667, 0.3333, 0.0729], ["N", 0.3333, 0.6667, 0.0729], ["N", 0.3333, 0.1667, 0.0729], ["N", 0.5, 0.5, 0.0729], ["N", 0.6667, 0.8333, 0.0729], ["N", 0.5, 0.0, 0.0729], ["N", 0.6667, 0.3333, 0.0729], ["N", 0.8333, 0.6667, 0.0729], ["N", 0.8333, 0.1667, 0.0729], ["Ga", 0.0, 0.5, 0.1169], ["Ga", 0.1667, 0.8333, 0.1169], ["Ga", 0.0, 0.0, 0.1169], ["Ga", 0.1667, 0.3333, 0.1169], ["Ga", 0.3333, 0.6667, 0.1169], ["Ga", 0.3333, 0.1667, 0.1169], ["Ga", 0.5, 0.5, 0.1169], ["Ga", 0.6667, 0.8333, 0.1169], ["Ga", 0.5, 0.0, 0.1169], ["Ga", 0.6667, 0.3333, 0.1169], ["Ga", 0.8333, 0.6667, 0.1169], ["Ga", 0.8333, 0.1667, 0.1169], ["N", 0.1667, 0.6667, 0.1314], ["N", 0.3333, 1.0, 0.1314], ["N", 0.1667, 0.1667, 0.1314], ["N", 0.3333, 0.5, 0.1314], ["N", 0.5, 0.8333, 0.1314], ["N", 0.5, 0.3333, 0.1314], ["N", 0.6667, 0.6667, 0.1314], ["N", 0.8333, 1.0, 0.1314], ["N", 0.6667, 0.1667, 0.1314], ["N", 0.8333, 0.5, 0.1314], ["N", 0.0, 0.8333, 0.1314], ["N", 1.0, 0.3333, 0.1314], ["Ga", 0.1667, 0.6667, 0.1754], ["Ga", 0.3333, 1.0, 0.1754], ["Ga", 0.1667, 0.1667, 0.1754], ["Ga", 0.3333, 0.5, 0.1754], ["Ga", 0.5, 0.8333, 0.1754], ["Ga", 0.5, 0.3333, 0.1754], ["Ga", 0.6667, 0.6667, 0.1754], ["Ga", 0.8333, 1.0, 0.1754], ["Ga", 0.6667, 0.1667, 0.1754], ["Ga", 0.8333, 0.5, 0.1754], ["Ga", 0.0, 0.8333, 0.1754], ["Ga", 1.0, 0.3333, 0.1754], ["N", 0.0, 0.5, 0.1898], ["N", 0.1667, 0.8333, 0.1898], ["N", 0.0, 0.0, 0.1898], ["N", 0.1667, 0.3333, 0.1898], ["N", 0.3333, 0.6667, 0.1898], ["N", 0.3333, 0.1667, 0.1898], ["N", 0.5, 0.5, 0.1898], ["N", 0.6667, 0.8333, 0.1898], ["N", 0.5, 0.0, 0.1898], ["N", 0.6667, 0.3333, 0.1898], ["N", 0.8333, 0.6667, 0.1898], ["N", 0.8333, 0.1667, 0.1898], ["Ga", 0.0, 0.5, 0.2339], ["Ga", 0.1667, 0.8333, 0.2339], ["Ga", 0.0, 0.0, 0.2339], ["Ga", 0.1667, 0.3333, 0.2339], ["Ga", 0.3333, 0.6667, 0.2339], ["Ga", 0.3333, 0.1667, 0.2339], ["Ga", 0.5, 0.5, 0.2339], ["Ga", 0.6667, 0.8333, 0.2339], ["Ga", 0.5, 0.0, 0.2339], ["Ga", 0.6667, 0.3333, 0.2339], ["Ga", 0.8333, 0.6667, 0.2339], ["Ga", 0.8333, 0.1667, 0.2339], ["N", 0.1667, 0.6667, 0.2483], ["N", 0.3333, 1.0, 0.2483], ["N", 0.1667, 0.1667, 0.2483], ["N", 0.3333, 0.5, 0.2483], ["N", 0.5, 0.8333, 0.2483], ["N", 0.5, 0.3333, 0.2483], ["N", 0.6667, 0.6667, 0.2483], ["N", 0.8333, 1.0, 0.2483], ["N", 0.6667, 0.1667, 0.2483], ["N", 0.8333, 0.5, 0.2483], ["N", 0.0, 0.8333, 0.2483], ["N", 1.0, 0.3333, 0.2483], ["H", 0.3333, 1.0, 0.2713], ["H", 0.1667, 0.1667, 0.2713], ["H", 0.3333, 0.5, 0.2713], ["H", 0.5, 0.8333, 0.2713], ["H", 0.6667, 0.6667, 0.2713], ["H", 0.6667, 0.1667, 0.2713], ["H", 0.8333, 0.5, 0.2713], ["H", 0.0, 0.8333, 0.2713], ["H", 1.0, 0.3333, 0.2713], ["O", 0.6528, 0.5992, 0.9045], ["O", 0.4487, 0.769, 0.9077], ["O", 0.4851, 0.7993, 0.798], ["Sc", 0.0209, 0.6805, 0.7015], ["Hf", 0.452, 0.1378, 0.8742], ["Sc", 0.5952, 0.8953, 0.8746], ["O", 0.0786, 0.1549, 0.8337], ["O", 0.2274, 0.2679, 0.7877], ["Sc", 0.653, 0.439, 0.8161], ["O", 0.2815, 0.5165, 0.7879], ["O", 0.6154, 0.0045, 0.8374], ["O", 0.0072, 0.7236, 0.7652], ["Hf", 0.7954, 0.6871, 0.7582], ["Hf", 0.0334, 0.7182, 0.8093], ["O", 0.9568, 0.6925, 0.8536], ["O", 0.8484, 0.1658, 0.9025], ["O", 0.6649, 0.3301, 0.6758], ["Sc", 0.916, 0.9821, 0.8067], ["O", 0.1832, 0.6743, 0.8544], ["O", 0.2856, 0.1506, 0.959], ["O", 0.0081, 0.0423, 0.7658], ["O", 0.2844, 0.0057, 0.903], ["O", 0.5311, 0.1683, 0.8304], ["O", 0.208, 0.4501, 0.8484], ["Hf", 0.1117, 0.3378, 0.8099], ["O", 0.7632, 0.988, 0.7277], ["O", 0.9991, 0.8163, 0.9061], ["Hf", 0.1431, 0.0123, 0.9324], ["Hf", 0.4869, 0.6663, 0.7009], ["Hf", 0.9104, 0.4409, 0.7581], ["O", 0.8333, 0.645, 0.676], ["O", 0.647, 0.8112, 0.6732], ["O", 0.5722, 0.571, 0.7828], ["Sc", 0.9584, 0.4771, 0.8548], ["O", 0.3733, 0.5048, 0.9042], ["O", 0.0446, 0.1004, 0.9078], ["Hf", 0.2642, 0.1438, 0.8165], ["Sc", 0.1157, 0.9435, 0.7554], ["Hf", 0.1551, 0.166, 0.6926], ["O", 0.8134, 0.5318, 0.7317], ["O", 0.711, 0.325, 0.9569], ["O", 0.8624, 0.1739, 0.9596], ["Sc", 0.0279, 0.2342, 0.8763], ["Sc", 0.6342, 0.9157, 0.7643], ["Hf", 0.5385, 0.6759, 0.9328], ["O", 0.4498, 0.7034, 0.8528], ["O", 0.8199, 0.2758, 0.7319], ["O", 0.2292, 0.8452, 0.7292], ["O", 0.834, 0.6271, 0.9584], ["O", 0.296, 0.9708, 0.8452], ["O", 0.5178, 0.512, 0.6746], ["O", 0.1551, 0.8486, 0.9579], ["O", 0.4948, 0.0099, 0.6727], ["Sc", 0.1508, 0.4547, 0.6986], ["Sc", 0.6862, 0.1654, 0.6964], ["O", 0.9791, 0.9829, 0.9603], ["O", 0.6869, 0.8458, 0.9583], ["Sc", 0.806, 0.7347, 0.8746], ["O", 0.8256, 0.1617, 0.672], ["O", 0.6625, 0.6683, 0.7222], ["O", 0.9384, 0.83, 0.7265], ["O", 0.1641, 0.836, 0.6735], ["Sc", 0.8173, 0.8769, 0.7002], ["Sc", 0.4735, 0.4404, 0.8774], ["O", 0.9283, 0.2755, 0.8407], ["Hf", 0.8506, 0.0152, 0.9314], ["Sc", 0.9256, 0.1574, 0.7485], ["Sc", 0.2973, 0.6455, 0.8202], ["Hf", 0.6546, 0.4815, 0.6995], ["O", 0.0585, 0.4213, 0.8969], ["O", 0.4847, 0.9844, 0.9609], ["O", 0.8113, 0.0841, 0.7922], ["O", 0.3345, 0.053, 0.783], ["O", 0.5374, 0.3174, 0.9003], ["Sc", 0.6097, 0.7123, 0.8172], ["Sc", 0.2762, 0.7187, 0.7513], ["O", 0.7497, 0.8243, 0.7814], ["O", 0.3242, 0.6339, 0.6749], ["O", 0.3917, 0.6513, 0.9614], ["O", 0.3141, 0.1474, 0.671], ["Hf", 0.6728, 0.4608, 0.9324], ["O", 0.7793, 0.8471, 0.8424], ["O", 0.6142, 0.5592, 0.8459], ["O", 0.0199, 0.5255, 0.8095], ["O", 0.1916, 0.7162, 0.9099], ["O", 0.9951, 0.3304, 0.7754], ["O", 0.3532, 0.2479, 0.8557], ["O", 0.5769, 0.0643, 0.7797], ["O", 0.0263, 0.5224, 0.676], ["Hf", 0.887, 0.3372, 0.93], ["O", 0.2473, 0.7789, 0.7956], ["O", 0.5429, 0.5077, 0.9578], ["O", 0.7631, 0.3771, 0.8434], ["O", 0.2314, 0.0883, 0.724], ["O", 0.3416, 0.5018, 0.7264], ["Hf", 0.2683, 0.5969, 0.8871], ["O", 0.7188, 0.3324, 0.7838], ["Sc", 0.3834, 0.9006, 0.9261], ["Hf", 0.3334, 0.0007, 0.6976], ["Hf", 0.3946, 0.4302, 0.7645], ["O", 0.7286, 0.8629, 0.9015], ["O", 0.1934, 0.3376, 0.6689], ["Hf", 0.7352, 0.195, 0.8178], ["O", 0.5052, 0.1126, 0.7243], ["O", 0.0953, 0.5597, 0.7332], ["O", 0.4691, 0.788, 0.7341], ["O", 0.0153, 0.4949, 0.958], ["O", 0.4601, 0.3112, 0.7947], ["O", 0.0842, 0.2598, 0.72], ["O", 0.8524, 0.4848, 0.9095], ["Hf", 0.4291, 0.9596, 0.8111], ["Hf", 0.5207, 0.21, 0.7628], ["O", 0.5282, 0.0251, 0.8933], ["Sc", 0.149, 0.8215, 0.8757], ["Sc", 0.0107, 0.6694, 0.9349], ["O", 0.5182, 0.3697, 0.7363], ["O", 0.99, 0.0059, 0.6733], ["O", 0.0834, 0.931, 0.8083], ["O", 0.8169, 0.615, 0.8002]]}, "structure_after_r2scan": {"lattice_angstrom": [[9.567, 5.524, 0.0], [-9.567, 5.524, 0.0], [0.0, 0.0, 44.416]], "sites_fractional": [["Ga", 0.9997, 0.5013, 0.6341], ["Ga", 0.1639, 0.833, 0.6315], ["Ga", 0.9952, 0.9989, 0.631], ["Ga", 0.1674, 0.3347, 0.6283], ["Ga", 0.3289, 0.6642, 0.6326], ["Ga", 0.3306, 0.1651, 0.63], ["Ga", 0.4978, 0.5012, 0.6321], ["Ga", 0.6622, 0.8318, 0.6316], ["Ga", 0.4971, 0.9994, 0.6311], ["Ga", 0.6647, 0.332, 0.6325], ["Ga", 0.831, 0.6638, 0.6337], ["Ga", 0.8316, 0.1659, 0.6313], ["N", 0.1651, 0.6666, 0.6177], ["N", 0.3301, 0.9983, 0.6165], ["N", 0.1625, 0.1637, 0.6162], ["N", 0.3351, 0.5028, 0.6164], ["N", 0.4957, 0.8313, 0.6178], ["N", 0.4986, 0.3342, 0.6179], ["N", 0.6667, 0.6663, 0.6178], ["N", 0.8292, 0.9973, 0.617], ["N", 0.6635, 0.167, 0.617], ["N", 0.8324, 0.4985, 0.6184], ["N", 0.9955, 0.8316, 0.618], ["N", 0.9989, 0.3355, 0.6174], ["Ga", 0.1665, 0.6663, 0.5738], ["Ga", 0.333, 0.9994, 0.573], ["Ga", 0.1659, 0.1658, 0.5727], ["Ga", 0.3346, 0.5013, 0.573], ["Ga", 0.4992, 0.8328, 0.5737], ["Ga", 0.5005, 0.334, 0.5736], ["Ga", 0.6673, 0.6667, 0.5738], ["Ga", 0.8326, 0.9996, 0.5733], ["Ga", 0.6661, 0.167, 0.5734], ["Ga", 0.8336, 0.4999, 0.5742], ["Ga", 0.999, 0.8326, 0.5738], ["Ga", 0.9992, 0.3342, 0.5735], ["N", 0.0, 0.5, 0.5588], ["N", 0.1667, 0.8333, 0.5588], ["N", 0.0, 0.0, 0.5588], ["N", 0.1667, 0.3333, 0.5588], ["N", 0.3333, 0.6667, 0.5588], ["N", 0.3333, 0.1667, 0.5588], ["N", 0.5, 0.5, 0.5588], ["N", 0.6667, 0.8333, 0.5588], ["N", 0.5, 0.0, 0.5588], ["N", 0.6667, 0.3333, 0.5588], ["N", 0.8333, 0.6667, 0.5588], ["N", 0.8333, 0.1667, 0.5588], ["Ga", 0.0, 0.5, 0.5148], ["Ga", 0.1667, 0.8333, 0.5148], ["Ga", 0.0, 0.0, 0.5148], ["Ga", 0.1667, 0.3333, 0.5148], ["Ga", 0.3333, 0.6667, 0.5148], ["Ga", 0.3333, 0.1667, 0.5148], ["Ga", 0.5, 0.5, 0.5148], ["Ga", 0.6667, 0.8333, 0.5148], ["Ga", 0.5, 0.0, 0.5148], ["Ga", 0.6667, 0.3333, 0.5148], ["Ga", 0.8333, 0.6667, 0.5148], ["Ga", 0.8333, 0.1667, 0.5148], ["N", 0.1667, 0.6667, 0.5003], ["N", 0.3333, 1.0, 0.5003], ["N", 0.1667, 0.1667, 0.5003], ["N", 0.3333, 0.5, 0.5003], ["N", 0.5, 0.8333, 0.5003], ["N", 0.5, 0.3333, 0.5003], ["N", 0.6667, 0.6667, 0.5003], ["N", 0.8333, 1.0, 0.5003], ["N", 0.6667, 0.1667, 0.5003], ["N", 0.8333, 0.5, 0.5003], ["N", 0.0, 0.8333, 0.5003], ["N", 1.0, 0.3333, 0.5003], ["Ga", 0.1667, 0.6667, 0.4563], ["Ga", 0.3333, 1.0, 0.4563], ["Ga", 0.1667, 0.1667, 0.4563], ["Ga", 0.3333, 0.5, 0.4563], ["Ga", 0.5, 0.8333, 0.4563], ["Ga", 0.5, 0.3333, 0.4563], ["Ga", 0.6667, 0.6667, 0.4563], ["Ga", 0.8333, 1.0, 0.4563], ["Ga", 0.6667, 0.1667, 0.4563], ["Ga", 0.8333, 0.5, 0.4563], ["Ga", 0.0, 0.8333, 0.4563], ["Ga", 1.0, 0.3333, 0.4563], ["N", 0.0, 0.5, 0.4419], ["N", 0.1667, 0.8333, 0.4419], ["N", 0.0, 0.0, 0.4419], ["N", 0.1667, 0.3333, 0.4419], ["N", 0.3333, 0.6667, 0.4419], ["N", 0.3333, 0.1667, 0.4419], ["N", 0.5, 0.5, 0.4419], ["N", 0.6667, 0.8333, 0.4419], ["N", 0.5, 0.0, 0.4419], ["N", 0.6667, 0.3333, 0.4419], ["N", 0.8333, 0.6667, 0.4419], ["N", 0.8333, 0.1667, 0.4419], ["Ga", 0.0, 0.5, 0.3978], ["Ga", 0.1667, 0.8333, 0.3978], ["Ga", 0.0, 0.0, 0.3978], ["Ga", 0.1667, 0.3333, 0.3978], ["Ga", 0.3333, 0.6667, 0.3978], ["Ga", 0.3333, 0.1667, 0.3978], ["Ga", 0.5, 0.5, 0.3978], ["Ga", 0.6667, 0.8333, 0.3978], ["Ga", 0.5, 0.0, 0.3978], ["Ga", 0.6667, 0.3333, 0.3978], ["Ga", 0.8333, 0.6667, 0.3978], ["Ga", 0.8333, 0.1667, 0.3978], ["N", 0.1667, 0.6667, 0.3834], ["N", 0.3333, 1.0, 0.3834], ["N", 0.1667, 0.1667, 0.3834], ["N", 0.3333, 0.5, 0.3834], ["N", 0.5, 0.8333, 0.3834], ["N", 0.5, 0.3333, 0.3834], ["N", 0.6667, 0.6667, 0.3834], ["N", 0.8333, 1.0, 0.3834], ["N", 0.6667, 0.1667, 0.3834], ["N", 0.8333, 0.5, 0.3834], ["N", 0.0, 0.8333, 0.3834], ["N", 1.0, 0.3333, 0.3834], ["H", 0.3333, 1.0, 0.3604], ["H", 0.1667, 0.1667, 0.3604], ["H", 0.3333, 0.5, 0.3604], ["H", 0.5, 0.8333, 0.3604], ["H", 0.6667, 0.6667, 0.3604], ["H", 0.6667, 0.1667, 0.3604], ["H", 0.8333, 0.5, 0.3604], ["H", 0.0, 0.8333, 0.3604], ["H", 1.0, 0.3333, 0.3604], ["Ga", 0.005, 0.5042, 0.9994], ["Ga", 0.1705, 0.8405, 0.9988], ["Ga", 0.9958, 0.9966, 0.0014], ["Ga", 0.1687, 0.3327, 0.0075], ["Ga", 0.3412, 0.6692, 0.9996], ["Ga", 0.3325, 0.1665, 0.9981], ["Ga", 0.5055, 0.501, 0.9989], ["Ga", 0.6685, 0.8371, 0.9999], ["Ga", 0.5002, 0.9993, 1.0], ["Ga", 0.6738, 0.3306, 0.9984], ["Ga", 0.8333, 0.6644, 0.9988], ["Ga", 0.8357, 0.1671, 0.0011], ["N", 0.1727, 0.6718, 0.0128], ["N", 0.334, 0.0034, 0.0145], ["N", 0.1648, 0.164, 0.0152], ["N", 0.3377, 0.4981, 0.0147], ["N", 0.5033, 0.8354, 0.0154], ["N", 0.5041, 0.3318, 0.0123], ["N", 0.6695, 0.6691, 0.014], ["N", 0.8339, 0.0018, 0.0155], ["N", 0.6692, 0.1662, 0.0144], ["N", 0.8363, 0.499, 0.0142], ["N", 0.9996, 0.8312, 0.0142], ["N", 0.003, 0.337, 0.0148], ["Ga", 0.1679, 0.6681, 0.0575], ["Ga", 0.3333, 0.0003, 0.058], ["Ga", 0.1667, 0.1646, 0.0593], ["Ga", 0.336, 0.5017, 0.0591], ["Ga", 0.501, 0.8342, 0.0585], ["Ga", 0.5008, 0.3328, 0.0572], ["Ga", 0.6676, 0.6675, 0.0579], ["Ga", 0.8328, 0.9997, 0.0588], ["Ga", 0.6662, 0.1666, 0.0582], ["Ga", 0.8332, 0.4998, 0.058], ["Ga", 0.9997, 0.832, 0.0581], ["Ga", 0.9988, 0.334, 0.0593], ["N", 0.0, 0.5, 0.0729], ["N", 0.1667, 0.8333, 0.0729], ["N", 0.0, 0.0, 0.0729], ["N", 0.1667, 0.3333, 0.0729], ["N", 0.3333, 0.6667, 0.0729], ["N", 0.3333, 0.1667, 0.0729], ["N", 0.5, 0.5, 0.0729], ["N", 0.6667, 0.8333, 0.0729], ["N", 0.5, 0.0, 0.0729], ["N", 0.6667, 0.3333, 0.0729], ["N", 0.8333, 0.6667, 0.0729], ["N", 0.8333, 0.1667, 0.0729], ["Ga", 0.0, 0.5, 0.1169], ["Ga", 0.1667, 0.8333, 0.1169], ["Ga", 0.0, 0.0, 0.1169], ["Ga", 0.1667, 0.3333, 0.1169], ["Ga", 0.3333, 0.6667, 0.1169], ["Ga", 0.3333, 0.1667, 0.1169], ["Ga", 0.5, 0.5, 0.1169], ["Ga", 0.6667, 0.8333, 0.1169], ["Ga", 0.5, 0.0, 0.1169], ["Ga", 0.6667, 0.3333, 0.1169], ["Ga", 0.8333, 0.6667, 0.1169], ["Ga", 0.8333, 0.1667, 0.1169], ["N", 0.1667, 0.6667, 0.1314], ["N", 0.3333, 1.0, 0.1314], ["N", 0.1667, 0.1667, 0.1314], ["N", 0.3333, 0.5, 0.1314], ["N", 0.5, 0.8333, 0.1314], ["N", 0.5, 0.3333, 0.1314], ["N", 0.6667, 0.6667, 0.1314], ["N", 0.8333, 1.0, 0.1314], ["N", 0.6667, 0.1667, 0.1314], ["N", 0.8333, 0.5, 0.1314], ["N", 0.0, 0.8333, 0.1314], ["N", 1.0, 0.3333, 0.1314], ["Ga", 0.1667, 0.6667, 0.1754], ["Ga", 0.3333, 1.0, 0.1754], ["Ga", 0.1667, 0.1667, 0.1754], ["Ga", 0.3333, 0.5, 0.1754], ["Ga", 0.5, 0.8333, 0.1754], ["Ga", 0.5, 0.3333, 0.1754], ["Ga", 0.6667, 0.6667, 0.1754], ["Ga", 0.8333, 1.0, 0.1754], ["Ga", 0.6667, 0.1667, 0.1754], ["Ga", 0.8333, 0.5, 0.1754], ["Ga", 0.0, 0.8333, 0.1754], ["Ga", 1.0, 0.3333, 0.1754], ["N", 0.0, 0.5, 0.1898], ["N", 0.1667, 0.8333, 0.1898], ["N", 0.0, 0.0, 0.1898], ["N", 0.1667, 0.3333, 0.1898], ["N", 0.3333, 0.6667, 0.1898], ["N", 0.3333, 0.1667, 0.1898], ["N", 0.5, 0.5, 0.1898], ["N", 0.6667, 0.8333, 0.1898], ["N", 0.5, 0.0, 0.1898], ["N", 0.6667, 0.3333, 0.1898], ["N", 0.8333, 0.6667, 0.1898], ["N", 0.8333, 0.1667, 0.1898], ["Ga", 0.0, 0.5, 0.2339], ["Ga", 0.1667, 0.8333, 0.2339], ["Ga", 0.0, 0.0, 0.2339], ["Ga", 0.1667, 0.3333, 0.2339], ["Ga", 0.3333, 0.6667, 0.2339], ["Ga", 0.3333, 0.1667, 0.2339], ["Ga", 0.5, 0.5, 0.2339], ["Ga", 0.6667, 0.8333, 0.2339], ["Ga", 0.5, 0.0, 0.2339], ["Ga", 0.6667, 0.3333, 0.2339], ["Ga", 0.8333, 0.6667, 0.2339], ["Ga", 0.8333, 0.1667, 0.2339], ["N", 0.1667, 0.6667, 0.2483], ["N", 0.3333, 1.0, 0.2483], ["N", 0.1667, 0.1667, 0.2483], ["N", 0.3333, 0.5, 0.2483], ["N", 0.5, 0.8333, 0.2483], ["N", 0.5, 0.3333, 0.2483], ["N", 0.6667, 0.6667, 0.2483], ["N", 0.8333, 1.0, 0.2483], ["N", 0.6667, 0.1667, 0.2483], ["N", 0.8333, 0.5, 0.2483], ["N", 0.0, 0.8333, 0.2483], ["N", 1.0, 0.3333, 0.2483], ["H", 0.3333, 1.0, 0.2713], ["H", 0.1667, 0.1667, 0.2713], ["H", 0.3333, 0.5, 0.2713], ["H", 0.5, 0.8333, 0.2713], ["H", 0.6667, 0.6667, 0.2713], ["H", 0.6667, 0.1667, 0.2713], ["H", 0.8333, 0.5, 0.2713], ["H", 0.0, 0.8333, 0.2713], ["H", 1.0, 0.3333, 0.2713], ["O", 0.655, 0.6166, 0.9052], ["O", 0.4457, 0.7817, 0.9083], ["O", 0.4891, 0.8044, 0.8001], ["Sc", 0.021, 0.6844, 0.7015], ["Hf", 0.4491, 0.1592, 0.8739], ["Sc", 0.5826, 0.8978, 0.874], ["O", 0.0781, 0.1692, 0.8339], ["O", 0.2208, 0.2914, 0.7884], ["Sc", 0.6433, 0.4379, 0.8152], ["O", 0.2708, 0.5357, 0.7853], ["O", 0.6112, 0.0107, 0.8373], ["O", 0.0055, 0.7202, 0.7644], ["Hf", 0.7929, 0.6913, 0.7582], ["Hf", 0.0302, 0.7168, 0.8087], ["O", 0.9707, 0.695, 0.8548], ["O", 0.8477, 0.1782, 0.9028], ["O", 0.6584, 0.3332, 0.6753], ["Sc", 0.918, 0.9895, 0.8072], ["O", 0.2931, 0.7757, 0.8553], ["O", 0.2844, 0.1582, 0.9588], ["O", 0.0139, 0.0552, 0.7665], ["O", 0.2816, 0.0206, 0.9025], ["O", 0.5301, 0.1786, 0.8305], ["O", 0.2189, 0.4712, 0.8498], ["Hf", 0.1069, 0.3632, 0.8114], ["O", 0.7641, 0.9933, 0.7293], ["O", 0.0006, 0.829, 0.9055], ["Hf", 0.1393, 0.0219, 0.9323], ["Hf", 0.4846, 0.675, 0.7012], ["Hf", 0.8921, 0.4369, 0.7543], ["O", 0.8295, 0.6488, 0.6758], ["O", 0.6458, 0.8164, 0.6733], ["O", 0.5666, 0.5757, 0.7843], ["Sc", 0.9377, 0.4792, 0.8596], ["O", 0.373, 0.5198, 0.9058], ["O", 0.0426, 0.1107, 0.9079], ["Hf", 0.2609, 0.163, 0.8167], ["Sc", 0.1139, 0.9452, 0.7569], ["Hf", 0.1523, 0.1694, 0.6941], ["O", 0.8047, 0.5354, 0.7305], ["O", 0.7069, 0.3337, 0.9562], ["O", 0.8611, 0.1827, 0.9598], ["Sc", 0.0263, 0.245, 0.8763], ["Sc", 0.6294, 0.9189, 0.7661], ["Hf", 0.5348, 0.6861, 0.933], ["O", 0.475, 0.6894, 0.8541], ["O", 0.8176, 0.2764, 0.7292], ["O", 0.224, 0.843, 0.7289], ["O", 0.834, 0.6361, 0.9577], ["O", 0.2854, 0.0083, 0.8445], ["O", 0.5128, 0.5167, 0.6741], ["O", 0.1574, 0.8564, 0.957], ["O", 0.4878, 0.0108, 0.6722], ["Sc", 0.1487, 0.4577, 0.6989], ["Sc", 0.6768, 0.1638, 0.6953], ["O", 0.9757, 0.9903, 0.9602], ["O", 0.6857, 0.8546, 0.9584], ["Sc", 0.8125, 0.7457, 0.8752], ["O", 0.8157, 0.1575, 0.6714], ["O", 0.6584, 0.6727, 0.7222], ["O", 0.9352, 0.8353, 0.7276], ["O", 0.1603, 0.8377, 0.6731], ["Sc", 0.8149, 0.8831, 0.701], ["Sc", 0.4787, 0.472, 0.8756], ["O", 0.9242, 0.2828, 0.8417], ["Hf", 0.8473, 0.0242, 0.931], ["Sc", 0.9236, 0.1634, 0.7504], ["Sc", 0.3125, 0.6609, 0.8212], ["Hf", 0.6454, 0.4838, 0.6992], ["O", 0.0561, 0.4331, 0.8966], ["O", 0.4867, 0.9942, 0.96], ["O", 0.8021, 0.0828, 0.7918], ["O", 0.3213, 0.0584, 0.7837], ["O", 0.5349, 0.3381, 0.8995], ["Sc", 0.6196, 0.7192, 0.819], ["Sc", 0.2702, 0.7132, 0.7527], ["O", 0.7535, 0.8285, 0.7819], ["O", 0.3228, 0.6381, 0.6745], ["O", 0.3873, 0.659, 0.9614], ["O", 0.3066, 0.1467, 0.6711], ["Hf", 0.6689, 0.4716, 0.9318], ["O", 0.7937, 0.8576, 0.8426], ["O", 0.6409, 0.5727, 0.8466], ["O", 0.0619, 0.5516, 0.8209], ["O", 0.1815, 0.7205, 0.9076], ["O", 0.9688, 0.338, 0.7795], ["O", 0.3655, 0.2824, 0.8533], ["O", 0.5595, 0.0608, 0.7807], ["O", 0.0239, 0.5247, 0.6755], ["Hf", 0.8833, 0.3452, 0.9305], ["O", 0.2462, 0.7867, 0.7951], ["O", 0.5413, 0.5161, 0.9579], ["O", 0.759, 0.3808, 0.8415], ["O", 0.2297, 0.0895, 0.7247], ["O", 0.3373, 0.5087, 0.7258], ["Hf", 0.2713, 0.6103, 0.8872], ["O", 0.7056, 0.33, 0.7818], ["Sc", 0.3804, 0.9152, 0.9253], ["Hf", 0.3273, 0.0002, 0.6982], ["Hf", 0.3889, 0.4407, 0.7648], ["O", 0.725, 0.8773, 0.9007], ["O", 0.1869, 0.3367, 0.6692], ["Hf", 0.7317, 0.1988, 0.8166], ["O", 0.5022, 0.1174, 0.7238], ["O", 0.0862, 0.5571, 0.7329], ["O", 0.4659, 0.7918, 0.7349], ["O", 0.0134, 0.5034, 0.9577], ["O", 0.4492, 0.3158, 0.7936], ["O", 0.0816, 0.2657, 0.7213], ["O", 0.849, 0.4915, 0.908], ["Hf", 0.4177, 0.9648, 0.8141], ["Hf", 0.5043, 0.2072, 0.7625], ["O", 0.5196, 0.0387, 0.8918], ["Sc", 0.1612, 0.8432, 0.8741], ["Sc", 0.0102, 0.6799, 0.9336], ["O", 0.5079, 0.373, 0.7358], ["O", 0.9891, 0.0103, 0.6739], ["O", 0.0678, 0.9211, 0.8077], ["O", 0.8161, 0.6059, 0.7988]]}, "definitions": "The barrier for holes is the channel's valence edge less the insulator's, and that for electrons is the insulator's conduction edge less the channel's. By our own rule, the glass's valence edge passes over one filled level for every 20 anions, which in oxides usually puts it 0.2 to 0.7 eV under the highest, and with nitrogen can put it further. Its conduction edge passes over up to as many empty levels that are spread over fewer than ten atoms.", "run_times": ["r²SCAN and HSE06 on the channel's crystal (4 atoms): 11 s on 16 vCPUs (Intel Xeon).", "melt, quench and vibrations of the glass with PET-MAD, 6 runs (99 atoms): 1,914 to 2,050 s each on 4 vCPUs (AMD EPYC).", "r²SCAN relaxation of the glass in the DFT code, 6 runs (99 atoms): 105 to 473 s each on 16 vCPUs (AMD EPYC, Intel Xeon).", "levels of the glass in the DFT code, once with HSE06 and twice with dielectric-dependent PBE0, 6 runs (99 atoms): 345 to 867 s each on 16 vCPUs (AMD EPYC, Intel Xeon).", "melt and quench of the insulator on the channel with PET-MAD, 10 runs (287 atoms): 755 to 1,766 s each on 16 vCPUs (AMD EPYC, Intel Xeon).", "r²SCAN relaxation of the stack in the DFT code, 10 runs (377 atoms): 460 to 949 s each on 16 vCPUs (AMD EPYC, Intel Xeon)."]}